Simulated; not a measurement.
{"formula": "AlN0.967Sb0.033", "space_group": "P6_3mc", "property": "random alloy", "of": {"alloy": "AlN1-xSbx", "x": 0.033}, "method": {"name": "r²SCAN on a special quasirandom cell of 120 atoms, at 0 K and without the entropy of mixing; the gap is HSE06's without spin–orbit coupling, self-consistent on one k-point, plus what a dense mesh adds in the end members, and with degenerate band edges averaged", "program": "The DFT code, and icet 4.0 for the arrangement", "known_error": "In our tests on 14 alloys of tetrahedral semiconductors, the gap (with spin–orbit coupling, where that was calculated) was on average 0.2 eV narrower than the measured one (mostly at low temperature)."}, "notes": ["In our tests two codes' mixing energies differed by up to 1.3 meV per atom, which here would be 0.08 eV in the interaction parameter.", "The cell holds only 2 Sb atoms, so it is a rough stand-in for a random alloy.", "The distances are means over each shared site's 4 nearest atoms.", "Our list of phases has no other structure of this formula, so none was compared."], "caution": "Some of these results are doubtful; see the notes after them.", "structure": {"cell": {"a": 3.148, "c": 5.043}, "sites": [["Al", "2b", "1/3", "2/3", 0], [{"N": 0.967, "Sb": 0.033}, "2b", "1/3", "2/3", 0.3818]], "relaxed_in": "r²SCAN", "starting_structure": "one between the relaxed AlN and AlSb, both begun in the structure of AlN, which is a measured one from the Crystallography Open Database"}, "values": {"band_gap_eV": 3.51, "band_gap_with_spin_orbit_eV": 3.44, "gap_type": null, "bowing_at_this_x_eV": null, "end_members_gaps_in_this_structure_eV": {"AlN": 5.6, "AlSb": 1.62}, "mixing_energy_meV_per_atom": 103.8, "interaction_parameter_eV_per_shared_site": 6.441, "formation_energy_eV_per_atom": -1.481, "density_g_per_cm3": 3.42, "volume_Å3_per_atom": 10.82, "volume_above_vegards_law_percent": -0.2, "mean_nearest_neighbour_distances_Å": {"Al–N": 1.91, "Al–Sb": 2.39}}, "ground_state": {"method": "r²SCAN", "program": "dft", "energy_above_hull_meV_per_atom": 104}, "notes_on_the_results": {"notes": ["The valence top has only 9% of its weight at Γ. So the gap is neither direct nor indirect, and may be that of an impurity level within AlN's gap.", "The gap with spin–orbit coupling is HSE06's, less the 0.07 eV that the coupling takes from r²SCAN's gap in this cell.", "The bowing has no value, since a band edge is unlike the end members'. Taken as they stand, the gaps would give 60.62 eV.", "The structure is the supercell's average, in AlN's symmetry, and the atoms lie up to 0.62 Å from its sites. A learned potential took the relaxation's first steps, and DFT finished it.", "The formation energy is relative to fcc Al, N₂ molecules and rhombohedral Sb."]}, "run_times": {"this_property": ["r²SCAN single point, 6 runs (4 atoms): from 4 s (320 k-points, spin-polarised) to 12 s (240 k-points) on 4 vCPUs, summing to 42 s.", "r²SCAN relaxation, 2 runs (4 atoms, 5 steps): 5 s (320 k-points) and 6 s (108 k-points) on 4 vCPUs.", "r²SCAN relaxation (120 atoms, 2×2×2 k-mesh, 5 steps): 61 s on 16 vCPUs (AMD EPYC).", "r²SCAN single point with band energies, 6 runs (4 atoms): from 4 s to 7 s (both of those: 30 k-points, bands at 4 k-points) on 4 vCPUs, summing to 35 s.", "r²SCAN single point with band energies (120 atoms, 1 k-point, bands at 1 k-point): 13 s on 16 vCPUs (AMD EPYC).", "The learned potential PET-MAD, first guess at the structure, which DFT may not use (4 atoms): 10 s on 4 vCPUs (Intel Xeon).", "The learned potential PET-MAD, relaxations of the shaken end members, with the choice of their supercell (120 atoms): 70 s on 4 vCPUs (AMD EPYC).", "HSE06 single point with band energies, 4 runs (4 atoms, bands at 4 k-points): from 6 s to 19 s (both of those: 144 k-points) on 16 vCPUs (AMD EPYC), summing to 51 s.", "icet and the learned potential PET-MAD, search for a special quasirandom structure, and its relaxation to start DFT from (120 atoms): 41 s on 4 vCPUs (Intel Xeon).", "r²SCAN+SOC single point with band energies, 2 runs (4 atoms, 30 k-points, bands at 4 k-points): 6 to 10 s each on 4 vCPUs (AMD EPYC).", "r²SCAN+SOC single point with band energies (120 atoms, 1 k-point, bands at 1 k-point): 26 s on 16 vCPUs (AMD EPYC).", "HSE06 single point with unfolded bands (120 atoms, 1 k-point, bands at 1 k-point): 4.1 min on 16 vCPUs (AMD EPYC).", "Together these used 2.0 vCPU-hours.", "Its runs, timed or not, include those on its pure end members."]}}